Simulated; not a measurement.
{"formula": "ZnWF6", "space_group": "R-3", "property": "dielectric response", "method": {"name": "r²SCAN+U (U = 3 eV on W) finite displacements for the vibrations and the Born charges, by forces and Berry phases, and HSE06 perturbation theory for the electronic permittivity, at 0 K, in its magnetic order", "program": "dft", "known_error": "In our tests of this method on magnetic insulators in which HSE06 gave a value, most of them with a U, the electronic permittivity was typically 5% from the measured one (12 crystals, whose mean errors reached 10%), and the static one typically 7% (15, many measured at room temperature, whose mean errors reached 21%), but no tested crystal had a moment on a 4d or 5d metal."}, "notes": ["Perturbation theory here doesn't take r²SCAN with spin, so the electronic permittivity is HSE06's, on the same structure.", "The indices and the reflectance, at normal incidence, hold well below the gap and above the vibrations, and the polarisability is by Clausius and Mossotti's relation. A single permittivity is a mean over directions, and the single index and the reflectance follow from the mean electronic permittivity. The principal indices are listed lowest first, and the birefringence is their spread.", "Tensors have x along a and y in the plane of a and b, and a Born tensor is that of the atom at its site's listed position, with a row for each direction of the field.", "The listed frequencies are harmonic, at Γ and transverse, with each degenerate set given once. Stability away from Γ wasn't calculated.", "The values leave out spin–orbit coupling.", "The remaining notes are on the crystal's structure and ground state.", "The gap in r²SCAN+U may be too narrow, but a U on Mo or W can also open a gap in a crystal that is really a metal.", "The magnetic orders were compared without spin–orbit coupling, which is strong on W, and can change which is lowest.", "r²SCAN+U can choose the wrong magnetic order, or give one to a crystal that really has none."], "caution": "The crystal's structure or ground state is in some doubt; see the notes after the results.", "values": {"static_permittivity": 6.33, "electronic_permittivity": 2.38, "ionic_permittivity": 3.95, "refractive_index": 1.54, "principal_refractive_indices": [1.536, 1.536, 1.554], "birefringence": 0.018, "reflectance_below_the_gap": 0.045, "electronic_polarisability_Å3_per_formula_unit": 7.93, "static_permittivity_tensor": [[6.3, 0, 0], [0, 6.3, 0], [0, 0, 6.39]], "electronic_permittivity_tensor": [[2.36, 0, 0], [0, 2.36, 0], [0, 0, 2.41]], "born_charges_e": [{"site": "Zn", "mean": 2.55, "tensor": [[2.46, -0.33, 0], [0.33, 2.46, 0], [0, 0, 2.71]]}, {"site": "W", "mean": 4.33, "tensor": [[4.22, 0.33, 0], [-0.33, 4.22, 0], [0, 0, 4.56]]}, {"site": "F", "mean": -1.15, "tensor": [[-1.15, -0.51, 0.6], [-0.5, -1.08, 0.51], [0.57, 0.51, -1.21]]}], "infrared_active_frequencies_cm-1": [133, 177, 180, 200, 302, 311, 506, 514], "permittivity_that_each_adds": [1.32, 0.61, 0.25, 0.3, 0.4, 0.03, 0.66, 0.38], "other_optical_frequencies_cm-1": [114, 175, 223, 246, 356, 649], "highest_polar_longitudinal_frequency_cm-1": 638}, "structure": {"cell": {"a": 5.075, "c": 14.202}, "sites": [["Zn", "3a", 0, 0, 0], ["W", "3b", 0, 0, 0.5], ["F", "18f", 0.0069, 0.3712, 0.2503]], "relaxed_in": "r²SCAN+U (U = 3 eV on W)", "starting_structure": "a calculated one from the Materials Project"}, "ground_state": {"method": "r²SCAN+U", "program": "dft", "energy_above_hull_meV_per_atom": 0, "magnetic_order": "ferromagnetic", "kind_of_order_is_decided_in_this_method": false}, "notes_on_the_results": {"notes": ["Of the 3.95 that the ions add to the mean permittivity, 1.32 comes from the vibration at 133 cm⁻¹ (kinetic energy 85% F and 10% Zn), 0.66 from that at 506 cm⁻¹ (89% F and 11% W) and 0.61 from that at 177 cm⁻¹ (56% Zn and 41% F). The polar vibrations' mean frequency, weighted by what each adds and taken over inverse squares, is 183 cm⁻¹.", "The lowest optical vibration's kinetic energy is 100% F, and the highest one's 100% F.", "The structure's symmetry forbids piezoelectricity.", "For comparison, the crystal was relaxed again and calculated wholly in PBEsol, with a U of 6.2 eV on W. Its volume there is 3.2% larger. Its gap on the k-mesh is then 3.16 eV. That gives a mean electronic permittivity of 2.48 and a static one of 6.43, with the lowest vibration at 103 cm⁻¹. That relaxation, and any run in PBEsol with phonons or Berry phases, count in this record's times, but not in its values.", "The remaining notes are on the crystal's structure and ground state.", "The magnetic order is undecided, since the lowest states are too close to rank with confidence.", "The gap depends on the order: in r²SCAN+U and on the same k-points, another state, with opposed spins and no net moment, has a gap that is 0.05 eV wider."]}, "run_times": {"this_property": ["r²SCAN+U finite-difference Γ-point phonons with their ground state (8 atoms, 162 k-points, spin-polarised): 1.8 min on 16 vCPUs (Intel Xeon).", "r²SCAN+U single point with Berry-phase polarisation (8 atoms, 6×6×6 k-mesh, spin-polarised): 8 s on 4 vCPUs (AMD EPYC).", "r²SCAN+U single point with Berry-phase polarisation, 8 runs (8 atoms, 6×6×6 k-mesh, spin-polarised): 9 to 24 s each on 16 vCPUs, summing to 2.3 min.", "HSE06 single point (8 atoms, 50 k-points, spin-polarised): 30 s on 16 vCPUs (Intel Xeon).", "HSE06 DFPT permittivity and Born charges with their ground state (8 atoms, 50 k-points, further k-points of its own for the field's response, spin-polarised): 1.7 min on 16 vCPUs (Intel Xeon).", "PBEsol+U single point, 5 runs (8 atoms, spin-polarised): from 4 s (4×4×4 k-mesh, light settings) to 13 s (7×7×7 k-mesh) on 4 vCPUs (AMD EPYC), summing to 38 s.", "PBEsol+U search for the lowest filling of the orbitals, 2 runs (8 atoms, 25 k-points, spin-polarised, light settings): 3 to 10 s each on 4 vCPUs (AMD EPYC).", "PBEsol+U relaxation (8 atoms, 98 k-points, spin-polarised, 7 steps): 13 s on 4 vCPUs (AMD EPYC).", "PBEsol+U single point with band energies, 2 runs (8 atoms, 7×7×7 k-mesh, spin-polarised): 12 s (bands at 10 k-points) and 19 s (bands at 92 k-points) on 4 vCPUs (AMD EPYC).", "PBEsol+U DFPT Γ-point phonons, permittivity and Born charges with their ground state (8 atoms, 98 k-points, further k-points of its own for the field's response, spin-polarised): 60 s on 16 vCPUs (Intel Xeon).", "Together these used 2.0 vCPU-hours."]}}